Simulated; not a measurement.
{"formula": "CaFeRuGe2", "space_group": "I-4m2", "property": "relaxed structure and formation energy", "method": {"name": "r²SCAN", "program": "dft", "known_error": "On magnetic metals in our tests, it missed measured formation enthalpies by 0.08 eV per atom and volumes by 2% on average. Its competing phases and elements may have used any of our builds. Put on one zero, their energies agreed within 0.13 meV per atom in nine of ten, but about one magnetic run in fifty ended in another state."}, "notes": ["A learned potential took the relaxation's first steps, and DFT finished it. No distortion of lower symmetry was looked for, except any that an order of spins or orbitals brings, so the crystal may be unstable against one.", "The hull is built from a list of measured and predicted phases of these elements, in the same method. Most of those were relaxed by a learned potential and then loosely by DFT, which in a few left the potential's cell as it was.", "In our tests the cohesive energies of 22 transition metals missed by 0.4 eV per atom on average, and a compound carries its elements' errors in proportion.", "The states at the Fermi level are averaged over about 0.1 eV.", "Our list of phases has no other structure of this formula, so none was compared.", "r²SCAN puts the magnetic metals Cr, Fe and Co too low in energy beside many of their compounds, so one that has been made can seem unstable, most of all where that element is among its competing phases. In our tests, the formation energies of CoSb, Co₂P, Zr₂Co, HfCo₂, FeGe, FeSi and Cr₃Si lay about 0.1 to 0.2 eV per atom above measured ones, but those of Pt's alloys with Cr or Fe (CrPt₃, FePt, FePt₃ and Fe₃Pt) lay about as far below.", "r²SCAN can give a metal moments that are too large, or that the real one lacks, and can choose the wrong order."], "structure": {"cell": {"a": 3.988, "c": 10.941}, "sites": [["Ca", "2a", 0, 0, 0], ["Fe", "2c", 0, 0.5, 0.25], ["Ru", "2d", 0, 0.5, 0.75], ["Ge", "4e", 0, 0, 0.3799]], "relaxed_in": "r²SCAN", "before_relaxation": {"source": "a calculated one from the Alexandria database", "space_group": "I-4m2", "cell": {"a": 4.07, "c": 10.66}, "sites": [["Ca", "2a", 0, 0, 0], ["Fe", "2c", 0, 0.5, 0.25], ["Ru", "2d", 0, 0.5, 0.75], ["Ge", "4e", 0, 0, 0.3755]]}}, "values": {"formation_energy_eV_per_atom": -0.438, "energy_above_hull_meV_per_atom": 19, "cohesive_energy_eV_per_atom": 4.6, "band_gap_eV": 0.0, "states_at_fermi_level_per_eV_per_atom": 0.38, "unenhanced_sommerfeld_coefficient_mJ_per_K2_per_mol_of_atoms": 0.89, "density_g_per_cm3": 6.53, "volume_Å3_per_atom": 17.4, "magnetic_order": "ferromagnetic", "kind_of_order_is_decided_in_this_method": true, "net_moment_μB_per_formula_unit": 2.53, "dimensions_of_bonding": 3, "is_polar": false, "nearest_neighbours_Å": {"Fe–Ge": 2.45, "Ru–Ge": 2.45, "Ca–Ge": 3.11}, "neighbours": {"Ca": "8 Ge at 3.11 Å, 4 Fe at 3.39 Å and 4 Ru at 3.39 Å", "Fe": "4 Ge at 2.45 Å, 4 Ru at 2.82 Å and 4 Ca at 3.39 Å", "Ru": "4 Ge at 2.45 Å, 4 Fe at 2.82 Å and 4 Ca at 3.39 Å", "Ge": "2 Fe at 2.45 Å, 2 Ru at 2.45 Å, 1 Ge at 2.63 Å and 4 Ca at 3.11 Å"}, "shortest_distances_of_other_pairs_Å": {"Ca–Ca": 3.99, "Fe–Fe": 3.99, "Ru–Ru": 3.99}, "lowest_mixture_of_other_formulas": [{"formula": "CaRu2Ge2", "space_group": "I4/mmm", "share_of_atoms": 0.417, "formation_energy_eV_per_atom": -0.56, "structure_is_from": "the Materials Project"}, {"formula": "Fe3Ge", "space_group": "Pm-3m", "share_of_atoms": 0.267, "formation_energy_eV_per_atom": -0.075, "structure_is_from": "the Materials Project"}, {"formula": "CaGe", "space_group": "Cmcm", "share_of_atoms": 0.233, "formation_energy_eV_per_atom": -0.757, "structure_is_from": "the Materials Project"}, {"formula": "Ru2Ge3", "space_group": "Pbcn", "share_of_atoms": 0.083, "formation_energy_eV_per_atom": -0.326, "structure_is_from": "the Materials Project"}], "energy_above_that_mixture_meV_per_atom": 19}, "notes_on_the_results": {"notes": ["The formation energy is relative to fcc Ca, ferromagnetic bcc Fe, hcp Ru and diamond Ge."]}, "run_times": {"relaxation_and_ground_state": ["The learned potential PET-OMat, first guess at the structure, which DFT may not use (5 atoms): 9 s on 4 vCPUs (AMD EPYC).", "r²SCAN single point, 8 runs: from 7 s (5 atoms, 512 k-points, light settings) to 54 s (5 atoms, 2,304 k-points, spin-polarised) on 4 vCPUs, summing to 3.0 min.", "r²SCAN single point, 4 runs (spin-polarised): from 16 s (10 atoms, 288 k-points, light settings) to 1.7 min (20 atoms, 576 k-points) on 16 vCPUs (AMD EPYC), summing to 3.5 min.", "r²SCAN relaxation, 5 runs (spin-polarised): from 10 s (5 atoms, 512 k-points, 5 steps) to 48 s (20 atoms, 120 k-points, 5 steps) on 16 vCPUs (AMD EPYC), summing to 1.8 min.", "r²SCAN single point with band energies (5 atoms, 2,304 k-points, bands at 210 k-points, spin-polarised): 19 s on 16 vCPUs (AMD EPYC).", "Together these used 1.7 vCPU-hours."]}}